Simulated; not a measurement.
{"formula": "AgMg2InSe4", "space_group": "Cm", "property": "point defect", "of": {"defect": "Ag vacancy"}, "method": {"name": "HSE06 supercell at one k-point, with the atoms held where r²SCAN+rVV10 left them after a search in PBEsol, and corrected for its size", "program": "VASP 6.6.1, with our DFT code for the band gap and the permittivities, and pydefect 0.10.1 for the correction"}, "notes": ["Charges from +1 to −1 were calculated, in a supercell of 48 atoms whose images lie 10.1 Å apart. There, at one mean-value k-point, away from Γ, VASP relaxed six defect structures with PBEsol, and then, with r²SCAN+rVV10, the best at each charge that the defect held. A relaxation stops, often at its first step in the second functional, once it is predicted to gain under 4 meV more in the first or 8 meV in the second, and that gain is counted. One that runs out of steps may have up to 50 meV left. The size correction (after Kumagai and Oba) uses a static permittivity of 8.3 to 9.8 by axis.", "The remaining notes are on the crystal's structure and ground state.", "r²SCAN+rVV10 puts Cu's and Ag's filled d levels too high, so such a compound's gap is typically 0.6 to 1.1 eV too narrow, and can close."], "caution": "Some of these results are doubtful; see the notes after them.", "structure": {"cell": {"a": 15.444, "b": 4.238, "c": 7.34, "beta": 117.11}, "sites": [["Ag", "2a", 0, 0, 0], ["Mg", "2a", 0.2277, 0, 0.5757], ["Mg", "2a", 0.7388, 0, 0.0929], ["In", "2a", 0.4761, 0, 0.52], ["Se", "2a", 0.1876, 0, 0.2022], ["Se", "2a", 0.413, 0, 0.7843], ["Se", "2a", 0.6687, 0, 0.6945], ["Se", "2a", 0.9296, 0, 0.2799]], "relaxed_in": "r²SCAN+rVV10", "starting_structure": "a calculated one, made by putting other elements into a structure from the Materials Project or the Crystallography Open Database and relaxing it with the learned potential PET-OMat"}, "values": {"host_band_gap_eV": 1.16, "stable_charges": [0, -1], "transition_levels": [{"charges": "0/-1", "above_valence_band_eV": null, "below_conduction_band_eV": null}]}, "ground_state": {"method": "r²SCAN+rVV10", "program": "our DFT code", "energy_above_hull_meV_per_atom": 36, "magnetic_order": "none"}, "notes_on_the_results": {"notes": ["VASP then ran HSE06 on two of the defect's structures and on the perfect cell, with the atoms held. Those are the states that were stable in r²SCAN or might become so, and the hybrid hasn't tested any other charge. The valence-band top is the perfect cell's highest level, moved by r²SCAN's step from its k-point to the true top, and the gap of 1.2 eV is HSE06's by our DFT code.", "A carrier is widely spread in the hybrid. In so small a cell its exchange with itself and the size correction then make its level too deep, so that isn't settled. In our tests such acceptors came out 0.15 to 0.35 eV deeper than measured.", "As the Fermi level rises through the gap, the defect's charge goes from 0 to −1. (0/−1) isn't settled, and came out 0.25 eV above the valence-band top and 0.91 eV below the conduction-band bottom. No positive state was found to be stable in the gap.", "Counting from the valence-band top, the study from r²SCAN+rVV10's energies, in the same gap, has (0/−1) shallow, about 0.12 eV from the valence-band top by a hydrogen-like model.", "At a charge of −1, its 4 nearest Se (at first 2.58 to 2.73 Å away) move about 0.2 Å inwards. At a charge of 0, with one unpaired electron and 73% of the atoms' spin on three Se and two Ag, its 4 nearest Se (at first 2.58 to 2.73 Å away) move about 0.2 Å inwards.", "At a charge of 0 a carrier has a wide orbital, which in so small a cell gains up to 0.10 eV too much by exchange with itself, so it may be bound that much less."], "on_the_method": {"known_error": "This sort of defect wasn't checked systematically, but donors' levels deeper than 0.1 eV were 0.3 eV from measured ones on average, and anion vacancies' 0.5 eV."}}, "run_times": {"this_property": ["Our DFT code, r²SCAN single point, 2 runs (8 atoms): 10 s (48 k-points) and 22 s (200 k-points) on 4 vCPUs (AMD EPYC).", "Our DFT code, r²SCAN single point with band energies (8 atoms, 120 k-points, bands at 146 k-points): 12 s on 16 vCPUs (AMD EPYC).", "Our DFT code, r²SCAN single point with band energies (8 atoms, 120 k-points, bands at 21 k-points): 20 s on 4 vCPUs (AMD EPYC).", "Our DFT code, HSE06 single point with band energies (8 atoms, 80 k-points, bands at 1 k-point): 86 s on 16 vCPUs (AMD EPYC).", "Our DFT code, r²SCAN single point with band energies (8 atoms, 108 k-points, bands at 4 k-points): 17 s on 4 vCPUs (AMD EPYC).", "Our DFT code, r²SCAN DFPT Γ-point phonons, permittivity and Born charges with their ground state (8 atoms, 200 k-points, further k-points of its own for the field's response): 2.0 min on 16 vCPUs (AMD EPYC).", "pydefect, finite-size charge corrections, 6 runs: 2 to 3 s each on 4 vCPUs (AMD EPYC), summing to 13 s.", "Its runs, timed or not, include those on the perfect crystal, and the semilocal search for the defect's structures."]}}